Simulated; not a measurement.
{"formula": "VBO3", "space_group": "R-3c", "property": "relaxed structure and ground state", "method": {"name": "PBE+U (U = 2.4 eV on V)", "program": "dft", "in_general": "The crystal is relaxed with density functional theory in a plane-wave PAW code, using PBE+U, with spin. That is PBE, a GGA functional, with Dudarev's U of 2.4 eV on V, 2.8 eV on Cr, 3.9 eV on Mn, 3.5 eV on Fe, 3.32 eV on Co, 6.2 eV on Ni, 4.38 eV on Mo and 6.2 eV on W. DFT starts from a learned potential's guess (PET-MAD or PET-OMat) where that lies near the starting structure, and from the starting structure too where the guess goes far. A few collinear magnetic orders are tried wherever a moment survives, and the relaxation keeps the starting symmetry unless such an order, or an order of the orbitals, lowers it. All this is at 0 K, for perfectly ordered crystals, without zero-point energy, spin–orbit coupling or long-range dispersion forces. Each U acts on the metal's d orbitals, made orthogonal to its neighbours' orbitals. The values are those that Wang et al. use (2021, Sci. Rep. 11, 15496), but we refitted V's, Cr's and Fe's to measured enthalpies, since theirs act on other orbitals and are too strong on these. With a U the d electrons can settle in several states. So where a magnetic ion's electrons have a choice of orbitals, or a magnet has little or no gap, the DFT code searches for the lowest state within the cell. Where its orbitals have less symmetry than the crystal, the atoms are free to follow.", "caveats": ["The reference energies of O₂, F₂, Cl₂ and each metal with a U, and most values of U, were fitted to measured formation enthalpies, which may have included this crystal's."]}, "caution": "Some of these results are doubtful; see the notes after them.", "values": {"volume_Å3_per_atom": 9.27, "density_g_per_cm3": 3.93, "formation_energy_eV_per_atom": -2.634, "band_gap_eV": 1.42, "least_direct_gap_eV": 1.53, "magnetic_order": "ferromagnetic", "net_spin_moment_μB_per_formula_unit": 2.0, "largest_atomic_spin_moment_μB": 1.61}, "structure": {"cell": {"a": 4.663, "c": 14.763}, "sites": [["V", "6b", 0, 0, 0], ["B", "6a", 0, 0, 0.25], ["O", "18e", 0.2973, 0, 0.25]], "relaxed_in": "PBE+U (U = 2.4 eV on V)", "starting_structure": "a measured one from the Crystallography Open Database", "before_relaxation": {"space_group": "R-3c", "cell": {"a": 4.62, "c": 14.509}, "sites": [["V", "6b", 0, 0, 0], ["B", "6a", 0, 0, 0.25], ["O", "18e", 0.3003, 0, 0.25]]}}, "measured": ["Measured at an unlisted temperature: a = 4.620 Å and c = 14.509 Å (Huppertz and Haberer, Zeitschrift für Naturforschung B 63, 713, 2008; COD 7209472). That crystal was made under high pressure. The relaxed volume is 3.6% larger. In the measured cell, the relaxed fractional coordinates put every atom within 0.02 Å of its measured place."], "notes_on_the_results": {"notes": ["Relaxed VBO₃: space group R-3c, 10 atoms in the primitive cell, 9.27 Å³ per atom, 3.93 g/cm³", "Neighbours: V has 6 O at 2.05 Å [VO₆ octahedron]. B has 3 O at 1.39 Å. O has 1 B at 1.39 Å and 2 V at 2.05 Å. The shortest V–V distance is 3.65 Å.", "Formation energy: −2.634 eV per atom, from V's fitted energy, α-rhombohedral B (space group R-3m) and O₂'s fitted energy.", "Magnetism: ferromagnetic, with a net moment of 2.00 μB per formula unit (μ₀M = 0.503 T). The moments within atomic spheres, whose radii are about 0.4 of each atom's shortest bond and so grow with it, are V 1.61 μB.", "This is the lowest state found from eight collinear starts. On the structure relaxed from parallel spins, rougher runs with fewer k-points give the states these energies in meV per V, by the share of V–V pairs that are opposed: parallel, 0; 1/6 at 3.65 Å and 1/3 at 4.66 Å, +3.1; 1/3 at 3.65 Å and 2/3 at 4.66 Å, +6.3; half at 3.65 Å and 2/3 at 4.66 Å, +8.6; all at 3.65 Å and none at 4.66 Å, +19.0. With each relaxed and with the full k-points, the best other state of short period lies 6.2 meV per V higher. An order that turns over less often, as with two layers up and two down, or unevenly, as with one spin in four, lies closer to parallel spins, at +3.1 meV per V with the full k-points, but isn't counted as the best other state. The list leaves out further states, from +9.3 up.", "Occupations of the d shells' natural orbitals, out of 1 for each spin, with U = 2.4 eV on V: V, majority 0.99 × 2, 0.25 × 2, 0.14 and minority 0.20 × 2, 0.09, 0.05 × 2.", "These electrons may settle in several states, and this is the lowest that a search found in this cell.", "Band gap (PBE+U): 1.42 eV, indirect, from a point near k = (0.01, 0.26, 0.8) to Γ. Both edges belong to the majority spin. The least direct gap within one spin is 1.53 eV, at Γ. Here k is in the reciprocal axes of the conventional cell."]}, "run_times": {"this_calculation": ["The learned potential PET-OMat, first guess at the structure, which DFT may not use (10 atoms): 8 s on 4 vCPUs (AMD EPYC).", "PBE+U single point, 14 runs (spin-polarised): from 4 s (10 atoms, 98 k-points, light settings) to 25 s (10 atoms, 8×8×8 k-mesh) on 4 vCPUs, summing to 2.3 min.", "PBE+U single point, 3 runs (spin-polarised): from 9 s (40 atoms, 32 k-points, light settings) to 32 s (40 atoms, 128 k-points) on 16 vCPUs, summing to 50 s.", "PBE+U search for the lowest filling of the orbitals, 2 runs (10 atoms, 25 k-points, spin-polarised, light settings): 5 to 7 s each on 4 vCPUs (Intel Xeon).", "PBE+U relaxation (10 atoms, 100 k-points, spin-polarised, 6 steps): 9 s on 4 vCPUs (Intel Xeon).", "PBE+U relaxation (20 atoms, 256 k-points, spin-polarised, 5 steps): 20 s on 16 vCPUs (AMD EPYC).", "PBE+U single point (10 atoms, 108 k-points, light settings): 5 s on 4 vCPUs (Intel Xeon).", "PBE+U single point with band energies, 3 runs (10 atoms, 8×8×8 k-mesh, spin-polarised): from 11 s (bands at 19 k-points) to 15 s (bands at 91 k-points) on 4 vCPUs (Intel Xeon), summing to 39 s.", "Together these used 33 vCPU-minutes."]}}